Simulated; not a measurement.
{"layers_of": "CH", "formula": "CH", "series": "Only the coverage changes.", "face": "NiSi(010)", "about": "Part of a network of reactions for the thermal atomic layer deposition of NiSi on itself. The slab was cut from the crystal at rev-vdW-DF2's lattice (a = 5.156, b = 3.364, c = 5.600 Å), and is 6.7 Å thick, with its lowest 40% of atoms held and Ni and Si outermost. In rev-vdW-DF2 its surface energy is 16% above that of the lowest face that was tried, (111), at chemical potentials midway between those of the film's equilibria with its two neighbouring solids. In rev-vdW-DF2's tests of this slab with Cl, CO and an adatom, a finer k-mesh than the energies' moved an energy of adsorption by up to 0.01 eV (0.9%), a wider cell (where the site was the same) by 0.05 eV (3.9%), and more held layers by 0.03 eV (2.3%), where the percentages are of those energies' mean size. Large adsorbates in the wide cell also shift the top atoms sideways, by up to 0.5 Å, which those tests don't cover. ", "method": "Plane-wave PAW DFT in our DFT code. rev-vdW-DF2 made the structures and vibrations, from starts that learned potentials proposed, and r²SCAN+rVV10, optB88-vdW and RPBE are single points on those structures. optB88-vdW is close kin to rev-vdW-DF2, so their agreement shows little. RPBE has no dispersion, so it binds large fragments too weakly, to the slab and to each other. A star marks what is adsorbed. Energies are electronic, with no zero-point energy unless they say so. PET-MAD ran with D3 dispersion. The slab is Ni40Si40, with its lowest 32 atoms held, in a cell of 1.16 nm² by 22.5 Å, with a dipole correction. Its k-mesh is 2×2 shifted for structures and 3×3 shifted for energies, which are extrapolated from a Gaussian smearing of 0.2 eV. Each energy had a search for lower electronic states. rev-vdW-DF2's also tested for a magnet, and the other methods have spin only where it found one. Each layer is the lowest that was found with every copy whole and touching the slab, and with no atom of the slab over about 1.8 Å from its site. It has to repeat with the cell, so an order that doesn't fit is missed. Copies may not come within bonding distance, of about 1.25 single bonds, except by metal, Si or B atoms, or as bare P. Nothing here tests a layer against breaking up, or against a compound of the film.", "known_errors": ["Against 9 binding energies of H, O and small molecules on Ru, Rh and Ir, derived from measurements, the mean absolute error was 0.33 eV (29% of the mean size) in rev-vdW-DF2, 0.49 (43%) in r²SCAN+rVV10, 0.33 (29%) in optB88-vdW and 0.29 (25%) in RPBE. In rev-vdW-DF2, all of them were too strong. RPBE's error is mostly that of NH₃ and two alkanes, which it binds too weakly or not at all. In rev-vdW-DF2, 7 differences between them of over 0.2 eV (0.61 on average) were 25% off, and 100% had the right sign. So rev-vdW-DF2 missed our pass mark (0.2 eV and 25%, with differences under 50% off and 85% right in sign). Trends between faces are barely tested. No measured case had a halogen, a precursor or a large ligand, or was on Mo or a compound.", "Against the 7 densest layers seen in vacuum on Ru and Rh, the mean absolute error was 0.10 of a layer (17% of the mean size) in rev-vdW-DF2, 0.14 (23%) in r²SCAN+rVV10, 0.10 (17%) in optB88-vdW and 0.08 (14%) in RPBE. Ours end where one more molecule binds by under 30 kT, partly at assumed temperatures, and Cl's and Br's were 56% and 31% too dense in rev-vdW-DF2, though slow sticking may limit the measured ones. Against 2 measured falls of binding with coverage on Ru, the mean absolute error was 0.18 eV (41% of the mean size) in rev-vdW-DF2, 0.15 (34%) in r²SCAN+rVV10, 0.18 (40%) in optB88-vdW and 0.07 (16%) in RPBE. So rev-vdW-DF2 met our pass mark (20% in the layers, and 0.2 eV and 50% in the falls). No measured case was of a large ligand, or on Mo or a compound.", "For 42 random fragments and faces, a search twice as long from another seed differed by 0.010 eV a copy on average over 216 counts (4% of their mean change with coverage), and 0.24 at worst, where no atom of the slab had moved by over 0.8 Å. Where one had, it was 0.037 eV a copy on average over 69 counts (11% of their mean change with coverage), and 0.23 at worst.", "In 54 random cases with no spin in the narrower cells, VASP's r²SCAN+rVV10 gave the changes in a copy's mean energy with coverage within 0.011 eV of this program's on average (2.4% of their mean size), and 0.05 eV at worst."], "search": "At each count the learned potential PET-MAD began 64 to 96 relaxations, of ordered and random arrangements and of changes to the lowest. Another learned potential also ranked the lowest, with short anneals. DFT relaxed up to 4 of each count, and a lower one may exist.", "reaction": "CH4(g) → CH* + 1.5 H2(g)", "how_to_read": "A further copy's energy is the mean for those added since the row before. Structures have z from the clean slab's highest atom. Distances between copies leave out H. Only the last listed copy vibrates, with everything else still, and it needn't be a typical one.", "clean_face_in_rev-vdW-DF2": {"sides_Å": [[11.2, 0.0], [-5.6, 10.31]], "repeats_of_its_smallest_cell": 4, "work_function_eV": 5.01, "highest_atoms_Å": "Si 0.46 4.22 -1.63; Si 6.07 4.22 -1.63; Si 0.46 9.38 -1.63; Si 6.07 9.37 -1.63; Si 2.33 1.64 -1.63; Si 7.93 1.64 -1.63; Si 2.33 6.80 -1.62; Si -3.27 6.80 -1.63; Ni 4.52 2.54 -1.64; Ni -1.08 2.54 -1.64; Ni 4.52 7.70 -1.64; Ni -1.08 7.70 -1.64; Ni 3.88 5.13 -1.64; Ni -1.72 5.12 -1.64; Ni 3.88 10.28 -1.64; Ni -1.72 10.28 -1.65; Si 5.20 0.91 -0.01; Si -0.39 0.91 -0.01; Si 5.21 6.07 -0.01; Si -0.39 6.07 -0.01; Si 3.19 3.49 0.00; Si 8.79 3.49 0.00; Si 3.19 8.65 0.00; Si -2.41 8.65 0.00; Ni 1.06 2.65 -0.09; Ni 6.66 2.65 -0.09; Ni 1.06 7.81 -0.09; Ni 6.66 7.81 -0.09; Ni 1.74 0.07 -0.09; Ni 7.34 0.07 -0.09; Ni 1.74 5.23 -0.09; Ni 7.34 5.23 -0.09"}, "layers": [{"copies": 1, "per_nm²": 0.9, "each_further_copy_eV": {"rev-vdW-DF2": 0.88, "r²SCAN+rVV10": 0.86, "optB88-vdW": 0.87, "RPBE": 1.23, "range": "0.37 eV, 39% of their mean size (0.02 eV without RPBE)", "signs": "agree"}, "in_rev-vdW-DF2": {"copies_by_their_bonds": {"C to 1 Ni and 2 Si": 1}, "bonds_to_the_slab_Å": {"C–Ni": "2.12", "C–Si": "1.84 to 1.88"}, "mean_bader_charge_e": -1.55, "work_function_eV": 4.89, "largest_move_of_a_slab_atom_Å": 0.18, "the_last_copy's_wavenumbers_cm-1": "304 474 576 634 884 2990", "structure_Å": "C 4.69 2.50 0.91; H 5.03 2.78 1.91"}}, {"copies": 4, "per_nm²": 3.5, "each_further_copy_eV": {"rev-vdW-DF2": 0.87, "r²SCAN+rVV10": 0.81, "optB88-vdW": 0.91, "RPBE": 1.3, "range": "0.49 eV, 50% of their mean size (0.10 eV without RPBE)", "signs": "agree"}, "mean_of_all_copies_eV": {"rev-vdW-DF2": 0.87, "r²SCAN+rVV10": 0.82, "optB88-vdW": 0.9, "RPBE": 1.28}, "in_rev-vdW-DF2": {"copies_by_their_bonds": {"C to 2 Ni and 2 Si": 4}, "bonds_to_the_slab_Å": {"C–Ni": "2.15 to 2.30", "C–Si": "1.83 to 1.88"}, "to_the_nearest_other_copy_Å": "5.16", "mean_bader_charge_e": -1.59, "work_function_eV": 4.52, "largest_move_of_a_slab_atom_Å": 0.19, "the_last_copy's_wavenumbers_cm-1": "278 474 614 693 885 2797", "structure_Å": "C 4.63 2.53 0.66; H 5.28 3.12 1.36; C -0.97 7.69 0.66; H -0.32 8.27 1.36; C -0.97 2.53 0.66; H -0.32 3.12 1.36; C 4.63 7.68 0.66; H 5.28 8.27 1.36"}}, {"copies": 6, "per_nm²": 5.2, "each_further_copy_eV": {"rev-vdW-DF2": 1.39, "r²SCAN+rVV10": 1.36, "optB88-vdW": 1.38, "RPBE": 1.87, "range": "0.51 eV, 34% of their mean size (0.03 eV without RPBE)", "signs": "agree"}, "mean_of_all_copies_eV": {"rev-vdW-DF2": 1.05, "r²SCAN+rVV10": 1.0, "optB88-vdW": 1.06, "RPBE": 1.48}, "in_rev-vdW-DF2": {"copies_by_their_bonds": {"C to 2 Ni and 2 Si": 6}, "bonds_to_the_slab_Å": {"C–Ni": "2.09 to 2.34", "C–Si": "1.80 to 1.86"}, "to_the_nearest_other_copy_Å": "2.94 to 2.96", "mean_bader_charge_e": -1.66, "work_function_eV": 4.46, "largest_move_of_a_slab_atom_Å": 0.41, "the_last_copy's_wavenumbers_cm-1": "320 512 630 713 909 2761", "structure_Å": "C 4.70 2.30 0.75; H 5.34 2.86 1.48; C -0.90 7.75 0.59; H -0.25 8.43 1.20; C 3.57 5.02 0.63; H 2.92 5.68 1.27; C -0.90 2.31 0.75; H -0.25 2.86 1.48; C -2.03 5.02 0.63; H -2.68 5.68 1.27; C 4.70 7.75 0.59; H 5.35 8.43 1.20"}}, {"copies": 8, "per_nm²": 6.9, "each_further_copy_eV": {"rev-vdW-DF2": 1.59, "r²SCAN+rVV10": 1.64, "optB88-vdW": 1.57, "RPBE": 2.13, "range": "0.56 eV, 32% of their mean size (0.07 eV without RPBE)", "signs": "agree"}, "mean_of_all_copies_eV": {"rev-vdW-DF2": 1.18, "r²SCAN+rVV10": 1.16, "optB88-vdW": 1.19, "RPBE": 1.64}, "in_rev-vdW-DF2": {"copies_by_their_bonds": {"C to 2 Ni and 2 Si": 8}, "bonds_to_the_slab_Å": {"C–Ni": "2.05 to 2.21", "C–Si": "1.81 to 1.84"}, "to_the_nearest_other_copy_Å": "2.86", "mean_bader_charge_e": -1.68, "work_function_eV": 4.25, "largest_move_of_a_slab_atom_Å": 0.42, "the_last_copy's_wavenumbers_cm-1": "316 548 676 773 925 2789", "structure_Å": "C -0.78 2.37 0.61; H -0.18 3.02 1.30; C 4.82 2.37 0.61; H 5.42 3.02 1.30; C 4.82 7.53 0.61; H 5.42 8.17 1.30; C 3.58 4.95 0.60; H 2.97 5.59 1.29; C -2.03 4.95 0.60; H -2.63 5.59 1.29; C -2.03 10.10 0.61; H -2.63 10.75 1.30; C 9.17 -0.21 0.60; H 8.57 0.44 1.29; C -0.78 7.52 0.61; H -0.18 8.17 1.30"}}, {"copies": 10, "per_nm²": 8.7, "mean_of_all_copies_eV": {"rev-vdW-DF2": 1.4, "r²SCAN+rVV10": 1.43, "optB88-vdW": 1.39, "RPBE": 1.8}, "in_rev-vdW-DF2": {"copies_by_their_bonds": {"C to 2 Ni and 2 Si": 4, "C to 2 Ni and 1 Si": 3, "C to 1 Ni and 2 Si": 3}, "bonds_to_the_slab_Å": {"C–Ni": "1.83 to 2.33", "C–Si": "1.80 to 1.94"}, "to_the_nearest_other_copy_Å": "2.59 to 3.05", "mean_bader_charge_e": -1.45, "work_function_eV": 4.1, "largest_move_of_a_slab_atom_Å": 1.13, "the_last_copy_is_bonded": "C to 2 Ni and 1 Si", "the_last_copy's_wavenumbers_cm-1": "395 542 651 692 849 3003", "structure_Å": "C 2.07 8.28 0.93; H 1.79 8.29 2.00; C 5.23 7.41 1.45; H 5.68 7.83 2.36; C 0.35 6.03 0.85; H 0.57 6.04 1.93; C 9.42 -0.15 0.61; H 8.81 0.37 1.39; C -0.78 2.64 0.63; H -0.17 3.36 1.22; C 3.63 4.94 0.63; H 2.89 5.53 1.24; C -2.91 6.83 1.02; H -3.01 6.84 2.11; C 3.62 -0.40 1.00; H 3.28 -0.13 2.01; C 4.93 2.22 0.93; H 4.95 2.31 2.03; C 6.53 4.41 1.43; H 6.94 4.21 2.43"}}, {"copies": 12, "per_nm²": 10.4, "mean_of_all_copies_eV": {"rev-vdW-DF2": 1.55, "r²SCAN+rVV10": 1.6, "optB88-vdW": 1.53, "RPBE": 1.96}, "in_rev-vdW-DF2": {"copies_by_their_bonds": {"C to 1 Ni and 2 Si": 5, "C to 2 Ni and 1 Si": 4, "C to 2 Ni and 2 Si": 3}, "bonds_to_the_slab_Å": {"C–Ni": "1.86 to 2.26", "C–Si": "1.78 to 1.97"}, "to_the_nearest_other_copy_Å": "2.71 to 3.04", "mean_bader_charge_e": -1.43, "work_function_eV": 4.09, "largest_move_of_a_slab_atom_Å": 1.53, "the_last_copy_is_bonded": "C to 2 Ni and 2 Si", "the_last_copy's_wavenumbers_cm-1": "358 450 611 752 931 2949", "structure_Å": "C 2.21 8.40 0.77; H 1.72 8.85 1.66; C -0.78 3.00 1.15; H -0.46 3.79 1.85; C 5.34 7.43 1.46; H 5.88 7.77 2.35; C 1.61 1.37 1.43; H 2.31 1.60 2.24; C 6.49 4.42 1.35; H 6.88 4.21 2.36; C 3.55 5.09 0.68; H 2.86 5.82 1.16; C 4.75 2.39 0.89; H 4.82 2.45 1.99; C -1.82 9.84 1.06; H -1.95 9.92 2.15; C -2.87 6.81 0.99; H -2.98 6.82 2.08; C 0.39 6.05 0.83; H 0.64 6.05 1.90; C 4.23 10.32 1.17; H 3.27 10.73 1.51; C 6.83 0.75 0.06; H 7.23 0.68 1.08"}}, {"copies": 13, "per_nm²": 11.3, "mean_of_all_copies_eV": {"rev-vdW-DF2": 1.64, "r²SCAN+rVV10": 1.69, "optB88-vdW": 1.62, "RPBE": 2.06}, "in_rev-vdW-DF2": {"copies_by_their_bonds": {"C to 1 Ni and 2 Si": 6, "C to 2 Ni and 1 Si": 5, "C to 2 Ni and 2 Si": 2}, "bonds_to_the_slab_Å": {"C–Ni": "1.85 to 2.23", "C–Si": "1.79 to 1.99"}, "to_the_nearest_other_copy_Å": "2.45 to 3.07", "mean_bader_charge_e": -1.37, "work_function_eV": 4.0, "largest_move_of_a_slab_atom_Å": 1.34, "the_last_copy_is_bonded": "C to 1 Ni and 2 Si", "the_last_copy's_wavenumbers_cm-1": "316 531 668 813 970 2880", "structure_Å": "C 4.90 2.51 1.24; H 4.97 2.55 2.34; C 2.27 8.05 0.87; H 1.95 8.11 1.93; C 6.71 4.47 1.54; H 7.28 4.22 2.44; C -1.79 9.94 1.13; H -2.06 10.04 2.19; C -1.08 2.84 1.05; H -0.72 3.41 1.91; C 1.06 1.01 1.21; H 1.58 1.28 2.15; C 5.47 7.55 1.72; H 5.94 8.08 2.55; C 3.96 5.34 0.51; H 3.17 5.98 0.96; C 1.87 3.52 0.87; H 1.56 3.63 1.92; C 0.38 5.99 0.87; H 0.61 6.02 1.94; C -2.80 6.90 0.99; H -2.88 6.89 2.09; C 6.81 1.04 0.26; H 7.26 1.19 1.26; C 3.71 10.03 1.02; H 3.21 10.14 2.00"}}, {"copies": 16, "per_nm²": 13.9, "mean_of_all_copies_eV": {"rev-vdW-DF2": 1.74, "r²SCAN+rVV10": 1.81, "optB88-vdW": 1.72, "RPBE": 2.19}, "in_rev-vdW-DF2": {"copies_by_their_bonds": {"C to 2 Ni and 1 Si": 8, "C to 1 Ni and 2 Si": 8}, "bonds_to_the_slab_Å": {"C–Ni": "1.89 to 1.98", "C–Si": "1.84 to 1.85"}, "to_the_nearest_other_copy_Å": "2.66", "mean_bader_charge_e": -1.22, "work_function_eV": 3.93, "largest_move_of_a_slab_atom_Å": 1.18, "the_last_copy_is_bonded": "C to 1 Ni and 2 Si", "the_last_copy's_wavenumbers_cm-1": "454 600 663 824 874 2932", "structure_Å": "C 2.09 3.56 1.01; H 1.87 3.70 2.08; C 0.71 0.99 1.01; H 0.94 1.12 2.08; C 7.69 3.56 1.01; H 7.47 3.70 2.08; C 0.71 6.14 1.01; H 0.94 6.28 2.08; C -2.24 5.91 1.13; H -2.42 5.76 2.21; C 8.96 0.76 1.13; H 8.78 0.61 2.21; C 3.36 5.91 1.13; H 3.18 5.76 2.21; C 3.36 0.75 1.13; H 3.18 0.60 2.21; C 6.31 0.99 1.01; H 6.54 1.12 2.08; C -0.56 8.49 1.14; H -0.38 8.34 2.22; C 6.31 6.14 1.01; H 6.54 6.28 2.09; C -3.51 8.72 1.01; H -3.73 8.86 2.09; C 5.04 3.33 1.14; H 5.22 3.19 2.22; C 5.04 8.49 1.13; H 5.22 8.34 2.21; C 2.09 8.72 1.01; H 1.87 8.86 2.09; C -0.56 3.34 1.14; H -0.38 3.19 2.22"}}], "denser_layers": "With 17 copies PET-MAD's relaxations left no such layer: two copies came within bonding distance (32 starts). DFT didn't try that count. So the last row is where the search ended, and a real layer may saturate before or after it.", "unevenness": "In rev-vdW-DF2 these counts lie above patches of a thinner and a denser layer: 13 (0.38 eV a cell). Either the copies gather into islands, or the denser layer rebuilds the face, or the cell or the search missed a lower arrangement.", "whether_the_methods_agree_on_further_copies": {"margin_eV": 0.05, "on_each_member's_sign": {"agree": 4, "disagree": 0}, "on_each_pair's_order": {"agree": 5, "disagree": 0, "too_close_to_tell": 1}}, "doubts": ["Some of these results are doubtful; see the notes after them."], "notes_on_the_results": {"doubts": ["The layer of 14 has no energy. In DFT one of the slab's atoms left its site.", "With 10, 12, 13, 16 in the cell, atoms of the slab move by up to 1.5 Å, which the listed structures don't show. So those energies include a lifting of atoms or a rebuilding of the face, which wasn't searched for itself. They can lie several eV a cell above the lowest, so no further copy's energy is listed between such a row and the next."]}, "run_times": ["a search for a fragment's layers with the learned potential PET-MAD (120 atoms): 3,594 s on 16 vCPUs (Intel Xeon).", "anneals by molecular dynamics, and relaxations with a learned potential, and not DFT, 9 runs (82 to 112 atoms): 88 to 156 s each on one shared H100.", "relaxations with a learned potential, and not DFT, 9 runs (82 to 112 atoms): 1 s each on one shared H100.", "rev-vdW-DF2 relaxation of a slab in our DFT code, 28 runs (80 to 112 atoms): 40 to 350 s each on 16 vCPUs (AMD EPYC, Intel Xeon).", "rev-vdW-DF2 single point on a slab in our DFT code, with a search for lower electronic states, 10 runs (80 to 112 atoms): 25 to 721 s each on 16 vCPUs (AMD EPYC, Intel Xeon).", "r²SCAN+rVV10 single point on a slab in our DFT code, with a search for lower electronic states, 9 runs (80 to 112 atoms): 172 to 419 s each on 16 vCPUs (AMD EPYC, Intel Xeon).", "optB88-vdW single point on a slab in our DFT code, with a search for lower electronic states, 9 runs (80 to 112 atoms): 48 to 133 s each on 16 vCPUs (AMD EPYC, Intel Xeon).", "RPBE single point on a slab in our DFT code, with a search for lower electronic states, 9 runs (80 to 112 atoms): 28 to 127 s each on 16 vCPUs (AMD EPYC, Intel Xeon).", "rev-vdW-DF2 force constants of an adsorbate by finite differences in our DFT code, 8 runs (82 to 112 atoms): 164 to 572 s each on 16 vCPUs (AMD EPYC, Intel Xeon)."]}